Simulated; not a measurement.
{"formula": "ScNb2Mn3", "space_group": "P4/mmm", "property": "magnetocrystalline anisotropy and orbital moments", "method": {"name": "r²SCAN with spin–orbit coupling, in the projected form, by second variation, summed by tetrahedra", "program": "dft", "known_error": "On 20 ferromagnetic metals in our tests, given their measured structures and orders, it had the measured easy direction for 16 and the anisotropy constant within a factor of two for 10, but another order can reverse its sign. r²SCAN has no unique form for spins that can tilt. On 60 random magnets with small cells, in the DFT code but with smearing, older PAW data and coarser k-meshes, the spin–orbit part in its multicollinear form, which we trust less, differed from the projected form's by a median of 21%, and had the other sign for 6. In the projected form, second variation came within 10% of self-consistent runs for 56 of the 58 of those that had both."}, "notes": ["These values belong to the calculated collinear order, which may well not be the real one, and another order would have others.", "The anisotropy field is 2K/M, the magnetic hardness is √(K/μ₀M²), and the bound on the energy product is for a coercivity as large as that field.", "The anisotropy is for 0 K, and includes the dipolar energy. We haven't tested the orbital moments against measurements.", "An element's sites are numbered as they come in the structure.", "The remaining notes are on the crystal's structure and ground state.", "r²SCAN can give a metal moments that are too large, or that the real one lacks, and can choose the wrong order.", "r²SCAN's large moments on Mn made several metals' volumes over 5% too large in our tests."], "values": {"anisotropy_constant_MJ_per_m3": 0.49, "anisotropy_energy_meV_per_magnetic_atom": 0.11, "easy_axis": "c", "direction_is_clear_of_the_k_point_error": true, "anisotropy_field_T": 1.7, "magnetic_hardness_parameter": 1.09, "bound_on_the_energy_product_kJ_per_m3": 104, "spin_magnetisation_T": 0.72, "orbital_moments_μB": {"spins along c": {"Sc": 0.007, "Nb": -0.027, "Mn1": 0.01, "Mn2": 0.007}, "spins along a": {"Sc": 0.0, "Nb": -0.024, "Mn1": 0.005, "Mn2": 0.002}}}, "structure": {"cell": {"a": 3.276, "c": 9.63}, "sites": [["Sc", "1a", 0, 0, 0], ["Nb", "2g", 0, 0, 0.3359], ["Mn", "1d", 0.5, 0.5, 0.5], ["Mn", "2h", 0.5, 0.5, 0.2047]], "relaxed_in": "r²SCAN", "starting_structure": "a calculated one from the Alexandria database"}, "ground_state": {"method": "r²SCAN", "program": "dft", "energy_above_hull_meV_per_atom": 124, "magnetic_order": "ferrimagnetic"}, "notes_on_the_results": {"notes": ["Spin–orbit coupling is added to the collinear state by second variation. In r²SCAN the spin moments within atomic spheres are Sc −0.24, Nb −1.01, Mn1 3.15, Mn2 3.28 μB. The magnetic atoms are taken to be those of Mn1 and Mn2.", "The easy axis is c. Spins at right angles to it, along a, cost 0.105 meV per magnetic atom more, so K = 0.49 MJ/m³, to within about 0.05 from the k-points and how they are summed.", "In meV per magnetic atom, the energy along a less that along c is made of +0.060 from spin–orbit coupling in second variation with smearing, +0.021 from removing the smearing and +0.024 from the dipolar fields between the atoms (without a sample's shape). Half the change in each element's spin–orbit energy is Sc +0.002, Nb +0.016, Mn +0.043. That splits what two elements cause together equally between them, and would add up to the first part if second order were exact.", "Orbital moments are means over a site's atoms, projected on orthogonalised (Löwdin) atomic orbitals, in second variation, and positive where parallel to the atom's spin.", "The dipolar part is summed over the spin density of the run without spin–orbit coupling. It leaves out each atom's field on itself, taking an atom to be all the points that lie nearest to it. With touching spheres as the atoms, it would be +0.028 meV per magnetic atom, in place of +0.024.", "In its projected form, r²SCAN sees the spin density only along the direction that is being tested, so a tilt of the spins away from that direction has no exchange field.", "The finest k-mesh has 11,664 points. The directions' energies are summed on it by tetrahedra, which have no smearing but converge more slowly with the k-mesh. The density, the spin and orbital moments and the elements' shares have a Gaussian smearing of 0.1 eV. The PAW data and the cutoff, of 528 eV, are the defaults of the DFT code."]}, "run_times": {"this_property": ["r²SCAN single point (6 atoms, 432 k-points, spin-polarised): 13 s on 4 vCPUs (Intel Xeon).", "NumPy and SciPy, dipolar sum over the spin density: 2 s on 4 vCPUs (Intel Xeon).", "r²SCAN single point with force-theorem magnetic anisotropy, continued from the converged state, 2 runs (6 atoms, 432 k-points, spin-polarised): 84 s (3,456-point k-mesh for the non-self-consistent bands) and 3.0 min (11,664-point k-mesh for the non-self-consistent bands) on 4 vCPUs (Intel Xeon).", "Together these used 19 vCPU-minutes."]}}